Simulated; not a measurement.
{"formula": "Rb2NaPaTe4", "space_group": "P2/m", "property": "Bader charges", "method": {"name": "r²SCAN+rVV10, with Bader's analysis of the density", "program": "our DFT code", "known_error": "In our tests on over 100 crystals, our DFT code's and VASP's mean charges of an element differed by 0.01 e in the median, and by about 0.3 e at most, in perchlorates, where our DFT code's match a calculation with all the electrons."}, "notes": ["A Bader charge is not an oxidation state: in a salt it's usually smaller, and in an alloy it also counts how the atoms share the space.", "Our own script averages the atoms' charges, and gives any maximum of the density on a bond between two like atoms of a non-metal or metalloid to those atoms.", "The values leave out spin–orbit coupling.", "The remaining notes are on the crystal's structure and ground state.", "Few compounds of Pa have been made, so a missing competing phase is likelier than usual.", "Without spin–orbit coupling, a narrow gap in r²SCAN+rVV10 of a compound of Sb, Te, Hg or Tl can be too wide as well as too narrow.", "With spin–orbit coupling a gap in r²SCAN+rVV10 is usually too narrow, so it needn't be nearer the real one than the gap without."], "values": {"mean_charges_e": {"Rb": 0.78, "Na": 0.85, "Pa": 1.94, "Te": -1.09}, "mean_basin_volumes_Å3": {"Rb": 30.3, "Na": 10.2, "Pa": 22.7, "Te": 52.2}}, "structure": {"cell": {"a": 7.904, "b": 4.607, "c": 8.699, "beta": 107.23}, "sites": [["Rb", "1a", 0, 0, 0], ["Rb", "1e", 0.5, 0.5, 0], ["Na", "1f", 0, 0.5, 0.5], ["Pa", "1g", 0.5, 0, 0.5], ["Te", "2m", 0.2601, 0, 0.7005], ["Te", "2n", 0.2829, 0.5, 0.302]], "relaxed_in": "r²SCAN+rVV10", "starting_structure": "a calculated one from the Alexandria database"}, "ground_state": {"method": "r²SCAN+rVV10", "program": "our DFT code", "energy_above_hull_meV_per_atom": 6, "magnetic_order": "none"}, "run_times": {"this_property": ["Our DFT code, r²SCAN+rVV10 single point with Bader charges (8 atoms, 140 k-points): 56 s on 4 vCPUs (Intel Xeon)."]}}